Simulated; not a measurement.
{"step": "Hf(NH)F4* → Hf(NH)F3* + F*", "face": "HfN(100)", "about": "Part of a network of reactions for the thermal atomic layer deposition of HfN on itself. The slab was cut from the crystal at rev-vdW-DF2's lattice (a = 4.529 Å), and is 6.9 Å thick, with its lowest 50% of atoms held and Hf and N outermost. In rev-vdW-DF2 it had the lowest surface energy of 6 endings with the film's own formula, of 6 low-index faces that aren't polar, each in its smallest cell. In rev-vdW-DF2's tests of this slab with Cl, CO and an adatom, a finer k-mesh than the energies' moved an energy of adsorption by up to 0.02 eV (1.1%), a wider cell (where the site was the same) by 0.01 eV (0.6%), and more held layers by 0.07 eV (3.0%), where the percentages are of those energies' mean size. Its low work function can bring the program's warning of density in the vacuum, but 7.5 Å more vacuum moved the energies of NH₃, NH₂ and Br by at most 0.001 eV (0.1% of their binding). Vibrations are taken on a rigid slab, so by the reduced mass the stretch of a bond to one of its N, other than H's, can be a quarter or more too low.", "method": "Plane-wave PAW DFT in our DFT code. rev-vdW-DF2 made the structures and vibrations, from starts that learned potentials proposed, and r²SCAN+rVV10, optB88-vdW and RPBE are single points on those structures. optB88-vdW is close kin to rev-vdW-DF2, so their agreement shows little, and RPBE has no dispersion, so it binds large fragments too weakly. A star marks what is adsorbed. Each fragment is alone in its cell on a clean face, where a film that grows is crowded and rough. Energies are electronic, with no zero-point energy unless they say so. The slab is Hf40N40, with its lowest 40 atoms held, in a cell of 1.03 nm² by 25 Å, with a dipole correction. Its k-mesh is 2×2 shifted for structures and 3×3 for energies, which are extrapolated from a Gaussian smearing of 0.2 eV. Each energy had a search for lower electronic states. rev-vdW-DF2's also tested for a magnet, and the other methods have spin only where it found one. Wavenumbers are with the slab held still, so by the reduced mass the stretch of a bond to one of its atoms is too low, by up to about half where that atom is much the lighter. Reactants and products are each at their lowest found, and apart, from runs that aren't among those timed here. Atoms count as bonded within 1.22 times the sum of their covalent radii plus 0.1 Å, and hollows of different stacking aren't told apart.", "search": "The learned potential PET-MAD began 18 scans and 40 guesses with the bonds half made, and refined the lowest, which it also tried at 24 other places. Another learned potential climbed from 32 copies of the lowest tops. DFT tried 1 of the lowest paths, and a lower one may exist. Moves between sites and conformers are taken to be faster than the step. One calculator jumped between all these structures, which is the likely cause of any warning on its trajectory's energy.", "known_errors": ["Against 15 barriers of small molecules on Ru, Rh, Ir and NiAl, derived from measurements (three are those of functionals that match molecular beams, one of them RPBE), the mean absolute error was 0.41 eV (46% of the mean size) in rev-vdW-DF2, 0.50 (55%) in r²SCAN+rVV10, 0.35 (39%) in optB88-vdW and 0.16 (18%) in RPBE. On average rev-vdW-DF2 put the 7 from the gas 0.56 eV (77%) too low, the 5 splittings on the surface 0.29 eV (31%) too low and the 3 recombinations 0.28 eV (22%) too high. In rev-vdW-DF2, 29 differences between them of over 0.2 eV (0.87 on average) were 58% off, and 86% had the right sign. So rev-vdW-DF2 missed our pass mark (0.2 eV and 25%, with differences under 50% off and 85% right in sign). RPBE met it. Trends between faces are barely tested. No measured case had a halogen, a precursor or a large ligand, or was on Mo or a silicide.", "In all 26 whole reactions that were checked against tabulated enthalpies (of metal halides, carbonyls and RuO₄), all four methods put the way from the gaseous precursor to the film too far uphill, by a mean 1.6 to 1.9 eV a molecule (47% to 57% of the mean size). Their spread doesn't show this error, and how it's shared among the steps is unknown.", "A random 162 steps were searched again on PET-MAD alone, about three times as hard and from another seed. In rev-vdW-DF2 its top was over 0.1 eV lower (about 14% of a typical barrier) in 24, and that much higher in 11. Only 10 of the lower ones were converged saddles that lead to the products, and those were at most 0.5 eV lower.", "As a test of the program alone, VASP made r²SCAN+rVV10 single points on the same structures for 1099 steps of smaller fragments without spin. Its barriers differed from our DFT code's by a mean 0.004 eV (0.6% of their mean size), and by at most 0.03."], "outcome": "The top is a saddle that was converged on DFT's forces, with a negative curvature along its mode. DFT relaxations from its two sides gave the structures before and after it. Those could stop at 0.05 eV/Å, so either may be a shelf and no true minimum.", "top_above_the_reactants_eV": {"rev-vdW-DF2": 1.26, "r²SCAN+rVV10": 1.39, "optB88-vdW": 1.26, "RPBE": 1.25, "range": "0.14 eV, 11% of their mean size (0.13 eV without RPBE)"}, "reaction_energy_eV": {"rev-vdW-DF2": 0.44, "r²SCAN+rVV10": 0.47, "optB88-vdW": 0.44, "RPBE": 0.51, "range": "0.07 eV, 15% of their mean size (0.03 eV without RPBE)", "signs": "agree"}, "rates": {"about": "By transition-state theory, at kT/h over the highest in free energy of the top and the two sides, with no tunnelling, diffusion or count of equivalent paths. Where two fragments meet, a constant is per site, and is to be multiplied by both coverages. The adsorbate's atoms vibrate harmonically on a rigid slab, with imaginary modes and those under 50 cm⁻¹ raised to that, which understates the entropy of what is loosely bound.", "°C": [200, 300, 400], "forward": {"rev-vdW-DF2_zero_point_change_to_the_top_eV": -0.02, "rev-vdW-DF2_prefactor_over_the_top_at_300_°C_per_s": "6.4e+12", "log10_rate_constant_per_s": {"rev-vdW-DF2": [-0.5, 1.9, 3.5], "r²SCAN+rVV10": [-1.9, 0.7, 2.5], "optB88-vdW": [-0.5, 1.8, 3.5], "RPBE": [-0.4, 1.9, 3.6], "range": [1.5, 1.2, 1.1], "range_without_RPBE": [1.4, 1.2, 1.0]}}, "backward": {"rev-vdW-DF2_zero_point_change_to_the_top_eV": -0.01, "rev-vdW-DF2_prefactor_over_the_top_at_300_°C_per_s": "9.4e+12", "log10_rate_constant_per_s": {"rev-vdW-DF2": [4.4, 5.9, 6.9], "r²SCAN+rVV10": [3.2, 4.9, 6.1], "optB88-vdW": [4.2, 5.8, 6.9], "RPBE": [5.2, 6.5, 7.5], "range": [2.0, 1.6, 1.4], "range_without_RPBE": [1.2, 1.0, 0.8]}}}, "in_rev-vdW-DF2": {"apart": {"Hf(NH)F4*": "Hf to 4 Hf and 1 N; F to 1 Hf (×3); N to 1 Hf", "Hf(NH)F3*": "Hf to 4 Hf and 1 N; F to 1 Hf (×3); N to 1 Hf", "F*": "F to 1 Hf"}, "along_the_path": {"before": {"eV_against_the_top_on_the_structures_mesh": -1.26, "parting_Hf1–F2_Å": 2.2, "bonded": "Hf to 4 Hf and 1 N; F to 1 Hf (×3); N to 1 Hf"}, "top": {"eV_against_the_top_on_the_structures_mesh": 0.0, "parting_Hf1–F2_Å": 3.73, "bonded": "Hf to 4 Hf and 1 N; F to 2 Hf; F to 1 Hf (×2); N to 1 Hf"}, "after": {"eV_against_the_top_on_the_structures_mesh": -0.56, "parting_Hf1–F2_Å": 5.21, "bonded": "Hf to 4 Hf and 1 N; F to 1 Hf (×3); N to 1 Hf"}}, "at_the_top": {"bonds_to_the_slab_Å": {"Hf1–N(s)": [2.26], "Hf1–Hf(s)": [3.16, 3.35, 3.36, 3.48], "F2–Hf(s)": [2.2, 2.37], "F4–Hf(s)": [2.17], "F5–Hf(s)": [2.17], "N6–Hf(s)": [2.12]}, "own_bonds_Å": {"Hf1–F3": 1.93, "Hf1–F4": 2.09, "Hf1–F5": 2.1, "Hf1–N6": 1.97, "N6–H7": 1.02}, "bader_charge_e": -1.69, "bader_charges_e": {"Hf1": 2.42, "F2": -0.79, "F3": -0.7, "F4": -0.77, "F5": -0.77, "N6": -1.43, "H7": 0.36}, "work_function_eV": {"clean": 2.87, "with_it": 4.14}, "d_band_centre_of_the_bonded_atoms_when_clean_eV": 1.44, "largest_move_of_a_slab_atom_Å": 0.21, "wavenumbers_cm-1": "79i 63 78 96 113 133 138 165 241 242 329 343 354 396 402 414 487 598 637 673 3440", "structure_Å": "Hf1 0.00 0.00 2.37; F2 -2.51 -2.66 1.69; F3 -0.26 -0.55 4.20; F4 -1.96 0.68 2.10; F5 1.72 -1.16 2.12; N6 0.89 1.75 2.17; H7 1.21 2.38 2.90; Hf(s) 0.98 1.91 0.06; Hf(s) 2.01 -1.21 -0.04; Hf(s) -2.14 0.88 -0.05; Hf(s) -1.16 -2.26 0.00; N(s) -0.08 -0.17 0.13; Hf(s) -4.06 -3.17 -0.03"}}, "run_times": ["a search for a fragment's poses with the learned potential PET-MAD (87 atoms): 562 s on 16 vCPUs (AMD EPYC).", "a search for a step's saddles with the learned potential PET-MAD (87 atoms): 1,921 s on 16 vCPUs (AMD EPYC).", "rev-vdW-DF2 search for a saddle and its ends in our DFT code, with the learned potential PET-MAD choosing the steps (87 atoms): 1,050 s on 16 vCPUs (AMD EPYC).", "rev-vdW-DF2 relaxation of a slab in our DFT code (80 atoms): 41 s on 16 vCPUs (AMD EPYC).", "rev-vdW-DF2 single point on a slab in our DFT code, with a search for lower electronic states, 3 runs (80 to 87 atoms): 50 to 641 s each on 16 vCPUs (AMD EPYC, Intel Xeon).", "r²SCAN+rVV10 single point on a slab in our DFT code, with a search for lower electronic states, 2 runs (80 to 87 atoms): 185 to 827 s each on 16 vCPUs (AMD EPYC, Intel Xeon).", "optB88-vdW single point on a slab in our DFT code, with a search for lower electronic states, 2 runs (80 to 87 atoms): 68 to 105 s each on 16 vCPUs (AMD EPYC, Intel Xeon).", "RPBE single point on a slab in our DFT code, with a search for lower electronic states, 2 runs (80 to 87 atoms): 60 to 74 s each on 16 vCPUs (AMD EPYC, Intel Xeon).", "searches for saddles and their ends with a learned potential, and not DFT (87 atoms): 40 s on one shared H100.", "rev-vdW-DF2 force constants of an adsorbate by finite differences in our DFT code, 2 runs (87 atoms): 375 to 1,495 s each on 16 vCPUs (AMD EPYC, Intel Xeon)."]}